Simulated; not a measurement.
{"formula": "CeMoO4Cl", "space_group": "P2_1/c", "property": "magnetic ground state among collinear orders", "method": {"name": "r²SCAN+U (U = 1 eV on Ce and 2.7 eV on Mo)", "program": "dft", "known_error": "On oxides and halides of Ce and uranium we have tested it on only two measured magnets, which are too few to give its error."}, "notes": ["The moments are spins alone, and a site's is that within a sphere whose radius is about 0.4 of its atom's shortest bond.", "The electrons with a U may settle in several states, and this is the lowest that a search found in this cell. The moment on Ce is the spin alone, without the orbital moment, which opposes the spin and is usually larger.", "In our tests on UO₂, CeO₂ and CeF₃, the gap in r²SCAN+U was about 1 to 3 eV too narrow (against the measured gaps in Chen and Kaltsoyannis, J. Phys. Chem. C 126, 11426, 2022; Lukens et al., Chemical Science, 2023; and Itoh et al., Journal of Luminescence, 2009)."], "caution": "Some of these results are doubtful; see the notes after them.", "structure": {"cell": {"a": 9.601, "b": 5.861, "c": 7.877, "beta": 89.81}, "sites": [["Ce", "4e", 0.2097, 0.6959, 0.3728], ["Mo", "4e", 0.3561, 0.2478, 0.0904], ["O", "4e", 0.2645, 0.5181, 0.0949], ["O", "4e", 0.271, 0.5118, 0.656], ["O", "4e", 0.343, 0.1808, 0.87], ["O", "4e", 0.4646, 0.7349, 0.8783], ["Cl", "4e", 0.0212, 0.2349, 0.8744]], "relaxed_in": "r²SCAN+U (U = 1 eV on Ce and 2.7 eV on Mo)", "starting_structure": "a calculated one from the Materials Project"}, "values": {"magnetic_order": "ferromagnetic", "kind_of_order_is_decided_in_this_method": false, "net_moment_μB_per_formula_unit": 1.0, "magnetisation_T": 0.11, "site_moments_μB": {"Ce": 0.95}, "list_of_orders": [{"order": "parallel spins", "energy_meV_per_magnetic_atom": 0}, {"order": "spins opposed in none of the Ce–Ce pairs at 3.99 Å, none at 5.04 Å and all at 6.36 Å", "energy_meV_per_magnetic_atom": 0.0}, {"order": "spins opposed in none of the Ce–Ce pairs at 3.99 Å, half at 5.04 Å and half at 6.36 Å", "energy_meV_per_magnetic_atom": 0.0}, {"order": "spins opposed in none of the Ce–Ce pairs at 3.99 Å, all at 5.04 Å and none at 6.36 Å", "energy_meV_per_magnetic_atom": 0.0}, {"order": "spins opposed in all of the Ce–Ce pairs at 3.99 Å, all at 5.04 Å and all at 6.36 Å", "energy_meV_per_magnetic_atom": 0.1}]}, "ground_state": {"method": "r²SCAN+U", "program": "dft", "energy_above_hull_meV_per_atom": 0}, "notes_on_the_results": {"notes": ["By their coarse meshes of k-points, the list's energies can be several meV off.", "The lowest orders that were compared lie within 1 meV per magnetic atom of each other, so in this method the crystal would order only below about 10 K, if at all, unless other pairs of spins couple more strongly.", "The crystal's relaxation began in space group P2_1/c with 56 atoms in the primitive cell, and ended within 0.03 Å of a smaller cell in that group.", "The magnetic order is undecided, since the lowest states are too close to rank with confidence. One of them has opposed spins and no net moment, and the values are for another.", "This is the lowest state found from 34 collinear starts. The list's distances and energies, per Ce, are from rougher runs with fewer k-points, on the structure relaxed from parallel spins. With the two compared states relaxed and with the full k-points, the best other state lies within 0.1 meV per Ce of it. The list leaves out further states, from +0.1 up."]}}